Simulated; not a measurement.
{"material": "amorphous SiO₂/largely crystalline HfO₂ with an oxide layer of 75% B and 25% In", "family": "dipole layers between amorphous silica and largely crystalline hafnia", "design": {"dopant": "B", "codopant": "In", "share": 25}, "added_cations_1e14_per_cm2": {"B": 5.44, "In": 1.81}, "method": "Learned potentials made this structure. NEP89 quenched the two films, and PET-MAD relaxed them, and then, with every mass set to 25 u, melted the middle of the stack at 5000 K, held it at 3200 K for 4.5 ps, cooled it to 1400 K in 9 ps and then to 100 K, and relaxed it. r²SCAN at 500 eV (PAW, Γ point, dipole correction) then relaxed it for up to 12 steps, towards 0.12 eV/Å. Atoms tagged 0 stayed where the potentials put them, and those tagged 2 moved as one body. The undoped stacks' and crystalline oxides' values were calculated beforehand in the DFT code, with the same PAW files. A threshold shift is the vacuum step of a blank, which is the same stack with a layer of HfO₂, less this stack's.", "check_against_measurements": "This method missed its check: for six elements, differences between mean shifts were 0.32 V off, where 0.25 was allowed and predicting no change gives 0.44. That supports a large change's direction, and not its size. The other quantities are unchecked. No measured shift was compared for B. No measured shift was compared for In.", "limits": "There is no silicon channel, gate metal or fixed charge, and the layer was put at the interface by hand. The potentials have no explicit long-range electrostatics. PET-MAD's energies favour large dipoles more than r²SCAN's do, so it probably exaggerates differences between layers. The slab's free faces can set its gap. The melt's height is fixed by an assumed volume for each oxide, which the added thickness mostly repeats.", "note": "This is one small glass. Its step scatters from glass to glass by 0.6 to 1.2 V, depending on the layer, so only the mean of many is a prediction. A state's shares are as the DFT code divides it among the atoms, and another division would give other shares.", "zero_of_the_shifts": "The blank only adds HfO₂ to HfO₂, which should shift nothing, yet its vacuum step lies 0.26 ± 0.05 V from that of the stack with no layer, for an unknown cause. So the zero of these shifts is unsure by about that much, and those from the blank were mostly more negative than the measured ones. This layer's mean shift is negative from the blank and positive from the stack with no layer, so the calculation doesn't show which way it moves a threshold.", "threshold_shift_of_all_cells_V": {"mean": -0.153, "standard_error": 0.076, "cells": 126, "mean_from_the_stack_with_no_layer": 0.111}, "r2SCAN": {"vacuum_step_hafnia_less_silica_eV": -1.337, "slab_gap_eV": 4.117, "highest_filled_state_shares": {"O": 0.94, "Si": 0.0, "Hf": 0.04, "B": 0.01, "In": 0.0}, "lowest_empty_state_shares": {"O": 0.52, "Si": 0.02, "Hf": 0.15, "B": 0.04, "In": 0.27}, "threshold_shift_V": 0.235, "largest_force_left_eV_per_angstrom": 0.069, "dopants": {"B": {"effective_coordination_number": 2.96, "oxygen_bond_angstrom": 1.372, "share_of_its_oxygens_on_Si": 0.17, "share_of_its_oxygens_on_Hf": 0.67}, "In": {"effective_coordination_number": 4.42, "oxygen_bond_angstrom": 2.107, "share_of_its_oxygens_on_Si": 0.2, "share_of_its_oxygens_on_Hf": 0.5}}, "Si_O_Si_bridges": 46, "oxygens_on_one_Si": 4, "O_O_bonds": 0}, "structure_from_the_learned_potentials": {"cell_angstrom": [10.5, 10.5, 29.0], "elements": "O Si O Si O O Si Si O Si O Si O O O O Si O O O O Si Si O O O Si O O O O O Si O O O O Si O O O O Si O O Si Si Si O O O Si O O Si O O O O O O Si Si O O O O O Si Si Si Si O O O O O Hf O Hf O Hf O O O O Hf O O O Hf O O O Hf Hf O O O O O Hf O O O Hf O O O O O Hf Hf Hf Hf Hf Hf O O Hf O O O O Hf Hf O Hf O O Hf O Hf O O O O Hf Hf Hf O O O O O O O B O B In O O O O B B In B O O O B O", "tags": "11000111100000111010100001100110101010001001010000001100100111111111110012121112111122121221121111122122122212211212212221221212222211112212121111111111111111111111", "positions_angstrom": [[1.479, 0.443, 13.792], [6.847, 2.167, 11.348], [5.775, 4.204, 5.706], [0.482, 7.724, 6.35], [7.397, 4.171, 7.716], [2.841, 3.523, 10.018], [5.512, 10.229, 11.079], [2.477, 7.511, 12.605], [7.086, 3.633, 12.046], [7.151, 4.893, 6.27], [1.87, 5.605, 8.585], [2.647, 4.184, 8.596], [4.549, 8.046, 6.608], [10.038, 4.964, 7.581], [6.806, 2.51, 9.765], [7.58, 5.258, 10.11], [6.501, 6.433, 9.922], [0.224, 9.252, 5.805], [7.507, 7.707, 9.94], [6.677, 8.81, 7.721], [5.601, 1.232, 11.733], [1.114, 0.074, 6.258], [10.056, 5.0, 5.95], [2.691, 8.866, 8.511], [0.391, 0.531, 7.626], [1.353, 4.368, 11.938], [2.707, 3.528, 11.605], [0.072, 7.45, 7.925], [1.223, 1.496, 5.477], [10.446, 5.978, 10.177], [2.598, 7.363, 15.858], [8.544, 4.627, 5.446], [2.823, 9.324, 10.122], [0.797, 4.043, 5.47], [2.755, 2.025, 12.146], [3.434, 2.932, 5.761], [6.792, 10.115, 10.069], [5.918, 7.465, 7.239], [4.088, 4.281, 7.86], [10.306, 6.548, 5.468], [3.713, 6.536, 13.137], [8.363, 1.619, 7.811], [0.286, 5.98, 8.606], [9.329, 3.42, 10.636], [2.669, 10.062, 6.311], [8.29, 4.475, 11.316], [9.507, 0.617, 8.434], [7.537, 9.067, 9.066], [5.611, 6.534, 8.531], [2.092, 7.518, 6.298], [8.942, 9.605, 8.538], [4.738, 3.371, 6.664], [8.187, 1.352, 11.753], [10.006, 1.06, 9.862], [7.131, 2.637, 8.201], [1.788, 3.089, 7.723], [9.286, 5.309, 12.313], [5.706, 2.26, 7.434], [6.842, 6.506, 6.302], [5.874, 5.227, 13.73], [4.229, 10.106, 10.112], [9.56, 1.893, 11.124], [4.864, 5.528, 12.493], [5.513, 6.271, 11.216], [4.067, 4.19, 12.16], [2.833, 8.004, 11.099], [7.329, 9.412, 13.211], [1.805, 10.305, 11.017], [1.607, 0.888, 12.26], [0.296, 5.589, 11.724], [1.808, 2.898, 6.086], [3.081, 8.616, 6.946], [5.201, 3.087, 19.593], [2.103, 9.098, 23.55], [0.846, 0.892, 17.625], [5.604, 9.096, 23.546], [5.758, 8.425, 19.495], [2.151, 6.053, 17.574], [8.699, 7.785, 15.728], [3.854, 2.699, 23.112], [7.322, 8.431, 17.586], [3.712, 1.651, 19.34], [2.037, 2.723, 19.524], [2.093, 0.172, 19.873], [3.856, 4.168, 21.722], [7.356, 4.167, 21.73], [5.013, 4.513, 18.021], [2.112, 6.655, 23.495], [1.66, 9.539, 15.956], [0.353, 4.171, 21.734], [7.353, 2.694, 23.117], [8.059, 6.264, 17.516], [9.179, 2.873, 19.45], [9.103, 6.654, 23.502], [4.253, 7.152, 19.51], [0.35, 1.722, 19.439], [5.683, 0.599, 19.843], [9.517, 0.08, 19.845], [5.76, 5.69, 19.747], [2.107, 3.847, 23.542], [7.358, 1.442, 21.531], [6.034, 10.048, 18.052], [3.862, 6.697, 21.536], [0.346, 1.445, 21.536], [3.213, 5.291, 19.101], [5.606, 5.286, 22.018], [0.351, 9.417, 21.737], [7.356, 6.695, 21.54], [7.027, 3.636, 17.891], [3.852, 9.416, 21.73], [9.102, 3.846, 23.55], [9.129, 4.527, 18.088], [7.748, 2.063, 16.305], [3.855, 7.948, 23.123], [0.764, 0.994, 15.564], [0.353, 7.95, 23.13], [9.104, 5.287, 22.026], [9.397, 3.076, 16.687], [5.605, 1.403, 23.482], [7.354, 7.947, 23.126], [3.852, 1.442, 21.531], [0.378, 5.392, 17.794], [7.356, 9.414, 21.732], [5.605, 6.652, 23.496], [1.943, 9.66, 18.1], [0.352, 2.699, 23.12], [6.824, 3.229, 14.921], [5.605, 0.03, 22.013], [0.356, 6.697, 21.545], [9.102, 9.098, 23.554], [2.102, 0.034, 22.019], [5.601, 3.845, 23.543], [7.504, 7.058, 19.442], [2.524, 7.818, 18.706], [5.553, 4.927, 15.964], [8.752, 5.457, 19.882], [2.102, 1.407, 23.487], [9.102, 0.034, 22.02], [7.084, 2.311, 19.614], [2.107, 5.287, 22.02], [2.092, 2.464, 15.811], [9.1, 1.404, 23.493], [0.118, 8.958, 18.445], [6.523, 0.235, 16.125], [1.021, 6.804, 12.505], [9.221, 0.78, 15.402], [5.243, 9.115, 12.241], [8.071, 7.499, 16.859], [8.88, 8.331, 19.884], [2.932, 3.218, 16.534], [7.959, 9.583, 15.107], [3.903, 2.753, 17.445], [7.486, 1.052, 18.166], [4.649, 6.618, 17.527], [2.324, 8.562, 13.829], [6.088, 8.902, 13.33], [2.164, 8.497, 15.185], [4.68, 6.795, 15.405], [9.693, 9.276, 19.367], [0.234, 1.746, 12.161], [3.978, 10.448, 17.982], [5.691, 8.287, 14.503], [6.128, 4.369, 14.849], [2.974, 4.602, 16.445]]}, "structure_after_r2SCAN": {"cell_angstrom": [10.5, 10.5, 29.0], "elements": "O Si O Si O O Si Si O Si O Si O O O O Si O O O O Si Si O O O Si O O O O O Si O O O O Si O O O O Si O O Si Si Si O O O Si O O Si O O O O O O Si Si O O O O O Si Si Si Si O O O O O Hf O Hf O Hf O O O O Hf O O O Hf O O O Hf Hf O O O O O Hf O O O Hf O O O O O Hf Hf Hf Hf Hf Hf O O Hf O O O O Hf Hf O Hf O O Hf O Hf O O O O Hf Hf Hf O O O O O O O B O B In O O O O B B In B O O O B O", "tags": "11000111100000111010100001100110101010001001010000001100100111111111110012121112111122121221121111122122122212211212212221221212222211112212121111111111111111111111", "positions_angstrom": [[1.673, 0.577, 13.746], [6.873, 2.213, 11.347], [5.775, 4.204, 5.706], [0.482, 7.724, 6.35], [7.397, 4.171, 7.716], [2.907, 3.595, 10.025], [5.558, 10.27, 11.048], [2.532, 7.563, 12.586], [7.098, 3.696, 11.999], [7.151, 4.893, 6.27], [1.87, 5.605, 8.585], [2.647, 4.184, 8.596], [4.549, 8.046, 6.608], [10.038, 4.964, 7.581], [6.83, 2.527, 9.762], [7.636, 5.297, 10.087], [6.518, 6.436, 9.903], [0.224, 9.252, 5.805], [7.492, 7.729, 9.954], [6.677, 8.81, 7.721], [5.631, 1.267, 11.713], [1.114, 0.074, 6.258], [10.056, 5.0, 5.95], [2.691, 8.866, 8.511], [0.391, 0.531, 7.626], [1.376, 4.397, 11.936], [2.744, 3.584, 11.604], [0.072, 7.45, 7.925], [1.223, 1.496, 5.477], [10.468, 6.012, 10.184], [2.936, 7.634, 15.794], [8.544, 4.627, 5.446], [2.854, 9.341, 10.103], [0.797, 4.043, 5.47], [2.822, 2.056, 12.033], [3.434, 2.932, 5.761], [6.823, 10.167, 10.027], [5.918, 7.465, 7.239], [4.088, 4.281, 7.86], [10.306, 6.548, 5.468], [3.792, 6.617, 13.12], [8.363, 1.619, 7.811], [0.286, 5.98, 8.606], [9.37, 3.449, 10.632], [2.669, 10.062, 6.311], [8.334, 4.514, 11.299], [9.507, 0.617, 8.434], [7.537, 9.067, 9.066], [5.611, 6.534, 8.531], [2.092, 7.518, 6.298], [8.942, 9.605, 8.538], [4.738, 3.371, 6.664], [8.218, 1.43, 11.796], [9.985, 1.062, 9.866], [7.131, 2.637, 8.201], [1.788, 3.089, 7.723], [9.319, 5.344, 12.313], [5.706, 2.26, 7.434], [6.842, 6.506, 6.302], [5.986, 5.345, 13.646], [4.264, 10.114, 10.102], [9.589, 1.922, 11.124], [4.9, 5.572, 12.465], [5.5, 6.267, 11.153], [4.082, 4.232, 12.22], [2.873, 8.018, 11.069], [7.53, 9.517, 13.04], [1.833, 10.325, 10.974], [1.681, 0.929, 12.196], [0.331, 5.635, 11.735], [1.808, 2.898, 6.086], [3.081, 8.616, 6.946], [5.693, 3.352, 19.443], [2.612, 9.401, 23.378], [1.305, 1.166, 17.505], [6.112, 9.398, 23.374], [6.244, 8.705, 19.322], [2.573, 6.312, 17.487], [9.144, 8.046, 15.513], [4.363, 3.001, 22.94], [7.809, 8.698, 17.401], [4.194, 1.938, 19.173], [2.532, 3.013, 19.371], [2.589, 0.47, 19.709], [4.365, 4.471, 21.55], [7.864, 4.469, 21.559], [5.506, 4.791, 17.915], [2.621, 6.958, 23.323], [2.063, 9.827, 15.859], [0.862, 4.474, 21.562], [7.862, 2.996, 22.945], [8.55, 6.532, 17.322], [9.65, 3.149, 19.282], [9.612, 6.957, 23.33], [4.728, 7.454, 19.353], [0.841, 2.026, 19.291], [6.182, 0.869, 19.674], [10.002, 0.38, 19.683], [6.25, 5.986, 19.585], [2.616, 4.149, 23.37], [7.866, 1.744, 21.359], [6.503, 10.306, 17.873], [4.371, 6.999, 21.364], [0.855, 1.748, 21.364], [3.677, 5.573, 18.984], [6.115, 5.588, 21.847], [0.86, 9.719, 21.565], [7.865, 6.997, 21.368], [7.503, 3.901, 17.744], [4.361, 9.719, 21.558], [9.61, 4.148, 23.378], [9.559, 4.773, 17.909], [8.179, 2.281, 16.129], [4.364, 8.25, 22.951], [1.108, 1.312, 15.49], [0.862, 8.252, 22.958], [9.612, 5.589, 21.854], [9.862, 3.263, 16.507], [6.114, 1.705, 23.31], [7.862, 8.249, 22.954], [4.361, 1.744, 21.359], [0.838, 5.568, 17.671], [7.864, 9.716, 21.56], [6.114, 6.955, 23.324], [2.425, 9.926, 17.954], [0.861, 3.001, 22.948], [7.184, 3.438, 14.771], [6.113, 0.333, 21.841], [0.864, 7.0, 21.373], [9.61, 9.4, 23.382], [2.611, 0.336, 21.847], [6.11, 4.147, 23.371], [8.0, 7.339, 19.258], [2.989, 8.099, 18.588], [6.024, 5.168, 15.894], [9.242, 5.74, 19.69], [2.611, 1.709, 23.315], [9.611, 0.336, 21.848], [7.573, 2.559, 19.443], [2.615, 5.59, 21.848], [2.514, 2.751, 15.663], [9.608, 1.706, 23.321], [0.603, 9.238, 18.306], [6.94, 0.472, 15.944], [1.081, 6.838, 12.514], [9.582, 0.993, 15.227], [5.378, 9.15, 12.212], [8.538, 7.764, 16.658], [9.344, 8.633, 19.722], [3.357, 3.526, 16.37], [8.32, 9.804, 14.864], [4.335, 3.075, 17.286], [7.948, 1.312, 17.973], [5.084, 6.888, 17.393], [2.412, 8.683, 13.74], [6.303, 8.999, 13.248], [2.444, 8.735, 15.105], [4.944, 6.919, 15.287], [10.17, 9.571, 19.214], [0.288, 1.754, 12.129], [4.456, 10.724, 17.824], [5.981, 8.417, 14.451], [6.449, 4.551, 14.753], [3.382, 4.918, 16.259]]}, "run_times": ["melt and quench of 2 cells with the learned potential PET-MAD, 64 runs (164 atoms): 2,029 to 5,369 s each on 4 vCPUs (AMD EPYC, Intel Xeon).", "r²SCAN relaxation, 127 runs (164 atoms): 110 to 740 s each on 16 vCPUs (AMD EPYC, Intel Xeon).", "HSE06 single point, 4 runs (164 atoms): 589 to 679 s each on 16 vCPUs (AMD EPYC)."]}